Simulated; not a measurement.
{"formula": "BaYZn3GaO7", "space_group": "P6_3mc", "property": "Raman spectrum", "method": {"name": "harmonic modes at Γ, from force constants, Born charges and Raman tensors by perturbation theory in r²SCAN, with Placzek's formula for a powder's areas at 532 nm and 300 K, off resonance", "program": "The DFT code, with our own scripts for the modes, their symmetries and their areas", "known_error": "In our tests on 40 insulators, half of 110 measured Raman lines were met within 1.4%, and nine in ten within 7%; none of those crystals had an imaginary mode at Γ."}, "notes": ["Strongest means of largest area. Widths aren't calculated, and a narrow line may stand taller.", "Only a few kinds of bond are examined in naming a mode's motion, so it may also stretch others.", "Polar modes are given at their transverse frequencies, with only the Raman area that is scattered within about 15 cm⁻¹ of those. Their longitudinal and oblique waves scatter at other frequencies, and are left out of the lines, the total and the shares.", "Stability away from Γ wasn't calculated.", "The remaining notes are on the crystal's structure and ground state.", "The gap in r²SCAN is typically 20 to 30% too narrow, by our tests."], "caution": "Some of these results are doubtful; see the notes after them.", "structure": {"cell": {"a": 6.336, "c": 10.304}, "sites": [["Ba", "2b", "1/3", "2/3", 0], ["Y", "2b", "1/3", "2/3", 0.3488], ["Zn", "6c", 0.1708, 0.8292, 0.6643], ["Ga", "2a", 0, 0, 0.4137], ["O", "2a", 0, 0, 0.2326], ["O", "6c", 0.1588, 0.8412, 0.4719], ["O", "6c", 0.4929, 0.5071, 0.2144]], "relaxed_in": "r²SCAN", "starting_structure": "a calculated one from the Materials Project"}, "values": {"lines_allowed_by_symmetry": 34, "strongest_line_cm-1": null, "strongest_line_percent_of_area": null, "strongest_line_efficiency_1e-9_per_cm_per_sr": null, "total_efficiency_1e-9_per_cm_per_sr": null, "lines": [{"frequency_cm-1": 22, "symmetry": "E2", "area_percent_of_strongest": null, "kinetic_energy_and_motion": "Ba 67%, O 18%"}, {"frequency_cm-1": 37, "symmetry": "E1", "area_percent_of_strongest": null, "kinetic_energy_and_motion": "Ba 49%, O 38%"}, {"frequency_cm-1": 71, "symmetry": "E2", "area_percent_of_strongest": null, "kinetic_energy_and_motion": "Zn 32%, O 27%, Ba 27%"}, {"frequency_cm-1": 80, "symmetry": "E1", "area_percent_of_strongest": null, "kinetic_energy_and_motion": "O 61%, Ba 24%"}, {"frequency_cm-1": 88, "symmetry": "A1", "area_percent_of_strongest": null, "kinetic_energy_and_motion": "Ba 73%"}, {"frequency_cm-1": 89, "symmetry": "E2", "area_percent_of_strongest": null, "kinetic_energy_and_motion": "Ga 38%, O 28%, Zn 21%"}, {"frequency_cm-1": 109, "symmetry": "E2", "area_percent_of_strongest": null, "kinetic_energy_and_motion": "Zn 72%, O 17%"}, {"frequency_cm-1": 119, "symmetry": "E1", "area_percent_of_strongest": null, "kinetic_energy_and_motion": "Zn 58%, Y 24%, O 17%"}, {"frequency_cm-1": 145, "symmetry": "E1", "area_percent_of_strongest": null, "kinetic_energy_and_motion": "Zn 83%"}, {"frequency_cm-1": 155, "symmetry": "E2", "area_percent_of_strongest": null, "kinetic_energy_and_motion": "Zn 48%, O 47%"}, {"frequency_cm-1": 177, "symmetry": "A1", "area_percent_of_strongest": null, "kinetic_energy_and_motion": "Y 41%, Ga 31%"}, {"frequency_cm-1": 186, "symmetry": "E2", "area_percent_of_strongest": null, "kinetic_energy_and_motion": "O 53%, Zn 27%"}, {"frequency_cm-1": 209, "symmetry": "E1", "area_percent_of_strongest": null, "kinetic_energy_and_motion": "Zn 43%, Ga 30%, O 25%"}, {"frequency_cm-1": 230, "symmetry": "E1", "area_percent_of_strongest": null, "kinetic_energy_and_motion": "Y 45%, O 40%"}, {"frequency_cm-1": 232, "symmetry": "A1", "area_percent_of_strongest": null, "kinetic_energy_and_motion": "O 68%, Zn 26%"}, {"frequency_cm-1": 246, "symmetry": "A1", "area_percent_of_strongest": null, "kinetic_energy_and_motion": "Zn 68%, Y 23%"}, {"frequency_cm-1": 262, "symmetry": "E2", "area_percent_of_strongest": null, "kinetic_energy_and_motion": "Zn 43%, Y 40%"}, {"frequency_cm-1": 269, "symmetry": "A1", "area_percent_of_strongest": null, "kinetic_energy_and_motion": "Zn 46%, Ga 35%"}, {"frequency_cm-1": 277, "symmetry": "E2", "area_percent_of_strongest": null, "kinetic_energy_and_motion": "O 50%, Ga 35%"}, {"frequency_cm-1": 281, "symmetry": "E1", "area_percent_of_strongest": null, "kinetic_energy_and_motion": "O 39%, Zn 25%, Ga 24%"}, {"frequency_cm-1": 416, "symmetry": "E2", "area_percent_of_strongest": null, "kinetic_energy_and_motion": "O 89%; stretches Zn–O"}, {"frequency_cm-1": 426, "symmetry": "E1", "area_percent_of_strongest": null, "kinetic_energy_and_motion": "O 88%; stretches Zn–O"}, {"frequency_cm-1": 448, "symmetry": "E2", "area_percent_of_strongest": null, "kinetic_energy_and_motion": "O 90%; stretches Zn–O"}, {"frequency_cm-1": 448, "symmetry": "A1", "area_percent_of_strongest": null, "kinetic_energy_and_motion": "O 88%; stretches Zn–O"}, {"frequency_cm-1": 451, "symmetry": "E1", "area_percent_of_strongest": null, "kinetic_energy_and_motion": "O 92%; stretches Zn–O"}, {"frequency_cm-1": 502, "symmetry": "E2", "area_percent_of_strongest": null, "kinetic_energy_and_motion": "O 88%; stretches Zn–O"}, {"frequency_cm-1": 506, "symmetry": "E1", "area_percent_of_strongest": null, "kinetic_energy_and_motion": "O 89%; stretches Zn–O"}, {"frequency_cm-1": 565, "symmetry": "E2", "area_percent_of_strongest": null, "kinetic_energy_and_motion": "O 93%; stretches Zn–O"}, {"frequency_cm-1": 574, "symmetry": "E1", "area_percent_of_strongest": null, "kinetic_energy_and_motion": "O 97%; stretches Zn–O"}, {"frequency_cm-1": 580, "symmetry": "A1", "area_percent_of_strongest": null, "kinetic_energy_and_motion": "O 92%; stretches Ga–O"}, {"frequency_cm-1": 611, "symmetry": "E1", "area_percent_of_strongest": null, "kinetic_energy_and_motion": "O 87%; stretches Ga–O"}, {"frequency_cm-1": 619, "symmetry": "E2", "area_percent_of_strongest": null, "kinetic_energy_and_motion": "O 91%; stretches Ga–O"}, {"frequency_cm-1": 620, "symmetry": "A1", "area_percent_of_strongest": null, "kinetic_energy_and_motion": "O 98%; stretches Zn–O"}, {"frequency_cm-1": 676, "symmetry": "A1", "area_percent_of_strongest": null, "kinetic_energy_and_motion": "O 98%; stretches Ga–O"}], "optical_modes_by_where_symmetry_allows_them": {"Raman": "13E2", "Raman and infrared": "9A1 + 12E1", "neither Raman nor infrared": "3A2 + 10B1 + 3B2"}, "mean_electronic_permittivity": 3.77}, "ground_state": {"method": "r²SCAN", "program": "dft", "energy_above_hull_meV_per_atom": 0, "magnetic_order": "none"}, "notes_on_the_results": {"notes": ["Its lines under 50 cm⁻¹ aren't counted among the strongest, in the shares or in the efficiencies. They lie close to the laser's own line, and their areas go nearly as the inverse square of an unsure frequency. As calculated, and in percent of the strongest line above 50 cm⁻¹, those areas are 43 at 22 and 69 at 37 cm⁻¹.", "By the unsettled areas, the line of largest area above 50 cm⁻¹, at 676 cm⁻¹ and of symmetry A1, has an efficiency of 33.7 × 10⁻⁹ per cm and steradian, and 24% of the area of all the transverse lines above 50 cm⁻¹. Together, they have 140 × 10⁻⁹ per cm and steradian.", "No strongest line or area counts as a value, since the structure is unstable as calculated.", "In the vibration at 676 cm⁻¹, with the largest move of an atom taken as 0.1 Å, the first-order changes of length include +0.02 to +0.10 Å for Ga–O (1.84 to 1.87 Å long, and changing most at 1.84), −0.03 to +0.01 Å for Zn–O (1.92 to 2.00 Å long, and changing most at 1.99) and −0.07 to 0.00 Å for Y–O (2.23 to 2.30 Å long, and changing most at 2.30).", "For the three strongest lines above 50 cm⁻¹ by the unsettled areas, the sites with at least 15% of the kinetic energy are: O2 (95%) in the A1 line at 676 cm⁻¹; O3 (53%) and Ba (24%) in the E1 line at 80 cm⁻¹; O3 (81%) in the E1 line at 506 cm⁻¹. An element's sites are numbered in the structure's order.", "With a least direct gap of only 2.86 eV in r²SCAN, the Raman strengths are rough, and in our test a gap of 1.2 eV gave ZnO the wrong strongest line. They grow fast as a gap narrows, so any error in the gap shows in them, and a laser of 2.33 eV that is near the real gap, or above it, gives other strengths, by resonance.", "An imaginary frequency means that in r²SCAN the crystal would distort along that vibration. Moving the atoms along the vibration at 63i cm⁻¹ would lower the space group to P31c.", "An imaginary mode, B2 at 63i cm⁻¹, isn't Raman-active, and so isn't among the lines."]}, "run_times": {"this_property": ["r²SCAN DFPT Γ-point phonons, permittivity and Born charges with their ground state (26 atoms, 75 k-points, further k-points of its own for the field's response): 2.0 min on 16 vCPUs (AMD EPYC).", "r²SCAN DFPT Raman tensors and χ⁽²⁾ with their ground state (26 atoms, 48 k-points, further k-points of its own for the field's response): 2.8 min on 16 vCPUs (AMD EPYC).", "Together these used 76 vCPU-minutes."]}}